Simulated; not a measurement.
{"formula": "Ba5Sb3F", "space_group": "I4/mcm", "property": "refractive index and optical absorption", "method": {"name": "r²SCAN+rVV10 by independent particles, moved to HSE06's gap, without excitons, local fields, phonons or spin–orbit coupling", "program": "dft", "known_error": "In our tests on 54 crystals with direct gaps over 1.2 eV, it missed the refractive index measured below the gap by 3% on average, while Abbe numbers were about a quarter too high, and absorption near the edge was often only half the measured."}, "notes": ["If p, d or f levels of Sb form a band edge, spin–orbit coupling mixes them, which can shrink the spread between polarisations.", "The onsets share the error of HSE06's gap. In our tests on 150 semiconductors to which it gave 1 to 4 eV, HSE06 missed the measured gap by 0.3 eV on average, and was up to about 1 eV too narrow in ionic ones.", "Coordinates of k are in the reciprocal axes of the conventional cell.", "The remaining notes are on the crystal's structure and ground state.", "Without spin–orbit coupling, a narrow gap in r²SCAN+rVV10 of a compound of Sb, Te, Hg or Tl can be too wide as well as too narrow.", "With spin–orbit coupling a gap in r²SCAN+rVV10 is usually too narrow, so it needn't be nearer the real one than the gap without."], "caution": "Some of these results are doubtful; see the notes after them.", "values": {"refractive_index_at_long_wavelengths": 2.97, "electronic_permittivity": 8.84, "refractive_index_at_589_nm": 3.47, "refractive_index_at_589_nm_by_polarisation": {"across c": 3.39, "along c": 3.63}, "birefringence_at_long_wavelengths": 0.132, "birefringence_at_589_nm": 0.239, "abbe_number": null, "onset_of_direct_absorption_at_1_per_μm_eV": 1.31, "onset_above_band_gap_eV": 0.18, "onset_of_direct_absorption_at_10_per_μm_eV": 1.74, "direct_absorption_at_589_nm_per_μm": 20, "efficiency_of_an_ideal_solar_cell_0.5_μm_thick_by_direct_absorption_percent": 26.9}, "structure": {"cell": {"a": 9.401, "c": 15.391}, "sites": [["Ba", "4c", 0, 0, 0], ["Ba", "16l", 0.1532, 0.6532, 0.1426], ["Sb", "4a", 0, 0, 0.25], ["Sb", "8h", 0.3488, 0.8488, 0], ["F", "4b", 0, 0.5, 0.25]], "relaxed_in": "r²SCAN+rVV10", "starting_structure": "a guess, made by putting other elements into another crystal's structure, and relaxing or resizing it with learned potentials"}, "ground_state": {"method": "r²SCAN+rVV10", "program": "dft", "energy_above_hull_meV_per_atom": 0, "magnetic_order": "none"}, "notes_on_the_results": {"notes": ["Every transition is moved up by 0.27 eV, which makes the least direct gap 1.29 eV, as in HSE06. The band gap in HSE06 is 1.13 eV, and without phonons nothing is absorbed between the two.", "The transition across r²SCAN+rVV10's least direct gap, at the zone-boundary point k = (0, 0, 1), is allowed: its Kane energy 2|p|²/m is 1.62 eV, as a mean over polarisations (2.4 across c and 0.00 along c). That is summed over the 2 transitions within about 0.03 eV of the lowest.", "Some polarisation reaches 1 per μm at 1.30 eV, and at 1.72 eV all of them do, a spread of 0.43 eV. By axis, it is first reached at 1.30 eV across c and 1.72 eV along c.", "Up to 8 eV, the mean ε₂, smoothed, has peaks of 11 at 2.8 eV and 8.0 at 4.7 eV.", "Light of 589 nm lies above the direct gap, so the index there is the real part of a complex one, which we haven't tested and which can change fast with the wavelength. The mean index doesn't rise from 656 nm to 486, where it is 3.61 and 3.50, so it has no Abbe number.", "Sunlight (AM1.5G) offers 43.3 mA/cm² above the band gap of 1.13 eV, of which a film 500 nm thick on a mirror, with no reflection at its front, absorbs 35.2 by direct transitions. With only the radiative loss of a perfect absorber with that gap, a film's efficiency would be 26.9%.", "Spin–orbit coupling, which is left out, narrows the least direct gap by 0.16 eV, and may move the onsets by as much."]}, "run_times": {"this_property": ["HSE06 single point with band energies (18 atoms, 3×3×3 k-mesh, bands at 8 k-points): 47 s on 32 vCPUs (AMD EPYC).", "r²SCAN+rVV10 single point with independent-particle optics, 2 runs (18 atoms, 75 k-points): 25 s (1 k-point for the optics, 81 empty bands) and 7.0 min (164 empty bands) on 16 vCPUs (AMD EPYC).", "Together these used 2.4 vCPU-hours."]}}